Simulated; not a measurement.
{"material": "amorphous La₁O₁.₂₉N₀.₁₄ on 4H-SiC", "family": "amorphous insulators on GaN and silicon carbide", "design": {"channel": "4H-SiC", "host": "La", "guest": "La", "share": 0.1, "nitrogen": 0.1}, "what": "one periodic stack of amorphous La₁O₁.₂₉N₀.₁₄ and 4H-SiC(0001), with two interfaces", "formula": "La34C120H24N6O54Si120", "method": "Quenched from the melt with the learned potential PET-MAD, and partly relaxed in r²SCAN with the channel's inner planes held. The barriers use this stack's line-up, HSE06 edges for the channel, and dielectric-dependent PBE0 edges for the vibrating glass. The channel is two mirrored halves, whose backs are capped with hydrogen and face each other across a gap.", "check_against_measurements": {"summary": "Barriers for holes were compared with 18 photoemission values from three groups, mostly of simple oxides on GaN. A change of insulator within one group's values was 0.63 eV off, against 1.03 eV for predicting no change, but among the metal oxides alone it was hardly better than predicting no change. Barriers for electrons failed the same check (1.6 eV off, no better than no change), and oxynitrides, the interface's own dipole and the other properties are unchecked.", "properties": {"barrier for holes": {"bar": "missed, with an error in a change of 0.63 eV, where 0.5 was allowed and predicting no change gives 1.03", "least_change_taken_as_resolved": "0.65 eV"}}, "failed": {"barrier for electrons": "an error in a change of 1.63 eV, against a bar of 0.50 and 1.60 for predicting no change"}}, "known_limit": "Against 12 measured cases on GaN and SiC, ten of this method's conduction edges were within about 0.8 eV, as often high as low. MgO's was about 3 eV too low, and that of an oxide of Al and Ti 1.5 eV too high. So a change in the barrier for electrons between insulators was no better than predicting none.", "caveats": ["By our own rule, a cell is partly crystallised if its cations' strongest Bragg peak is over half a perfect crystal's. Glassy ones have 0.15 to 0.4 of it, and some lie between.", "The hybrid's gaps of these glasses can miss those of real films by about 2 eV either way. Silica's is 9.9 eV against a measured 8.9 (Afanas'ev and Stesmans, 2000), and MgO's barriers on GaN are 2.3 eV for holes and 0.1 for electrons, against a measured 1.2 and 2.8 (Supardan and colleagues, 2019)."], "quench_ps": 13.8, "partly_crystallised": false, "strongest_bragg_peak_of_the_cations": 0.353, "barriers_ev": {"electrons": 0.259, "holes": 0.521}, "r2scan_gap_at_one_k_point_ev": 1.549, "largest_force_left_ev_angstrom": 0.068, "structure_from_learned_potential": {"lattice_angstrom": [[9.228, 5.328, 0.0], [-9.228, 5.328, 0.0], [0.0, 0.0, 46.296]], "sites_fractional": [["Si", 0.0045, 0.502, 0.594], ["Si", 0.1695, 0.8344, 0.5924], ["Si", 0.9982, 1.0, 0.5933], ["Si", 0.167, 0.3298, 0.5913], ["Si", 0.3332, 0.6653, 0.5936], ["Si", 0.331, 0.1643, 0.5865], ["Si", 0.4967, 0.4975, 0.5926], ["Si", 0.6655, 0.8341, 0.5932], ["Si", 0.503, 0.0057, 0.5925], ["Si", 0.6643, 0.3342, 0.5922], ["Si", 0.8337, 0.6674, 0.5928], ["Si", 0.8339, 0.1764, 0.5913], ["C", 0.1685, 0.6676, 0.579], ["C", 0.3344, 0.9988, 0.5774], ["C", 0.163, 0.1628, 0.5772], ["C", 0.3332, 0.4999, 0.5786], ["C", 0.4995, 0.8345, 0.5795], ["C", 0.4989, 0.3344, 0.5775], ["C", 0.6651, 0.6662, 0.5792], ["C", 0.8323, 0.0029, 0.5795], ["C", 0.6656, 0.1699, 0.5776], ["C", 0.8348, 0.5002, 0.5794], ["C", 0.0009, 0.8344, 0.5791], ["C", 0.0037, 0.337, 0.5781], ["Si", 0.1668, 0.6664, 0.5381], ["Si", 0.3335, 0.9995, 0.537], ["Si", 0.1655, 0.1656, 0.5368], ["Si", 0.3334, 0.5005, 0.5378], ["Si", 0.4998, 0.8334, 0.5383], ["Si", 0.5, 0.3338, 0.5369], ["Si", 0.6662, 0.6667, 0.5381], ["Si", 0.833, 0.0003, 0.5382], ["Si", 0.6664, 0.1672, 0.5374], ["Si", 0.834, 0.5, 0.5383], ["Si", 1.0, 0.8334, 0.5381], ["Si", 0.0007, 0.3345, 0.5377], ["C", 0.1667, 0.5, 0.5241], ["C", 0.3333, 0.8333, 0.5241], ["C", 0.1667, 1.0, 0.5241], ["C", 0.3333, 0.3333, 0.5241], ["C", 0.5, 0.6667, 0.5241], ["C", 0.5, 0.1667, 0.5241], ["C", 0.6667, 0.5, 0.5241], ["C", 0.8333, 0.8333, 0.5241], ["C", 0.6667, 1.0, 0.5241], ["C", 0.8333, 0.3333, 0.5241], ["C", 0.0, 0.6667, 0.5241], ["C", 0.0, 0.1667, 0.5241], ["Si", 0.1667, 0.5, 0.4832], ["Si", 0.3333, 0.8333, 0.4832], ["Si", 0.1667, 1.0, 0.4832], ["Si", 0.3333, 0.3333, 0.4832], ["Si", 0.5, 0.6667, 0.4832], ["Si", 0.5, 0.1667, 0.4832], ["Si", 0.6667, 0.5, 0.4832], ["Si", 0.8333, 0.8333, 0.4832], ["Si", 0.6667, 1.0, 0.4832], ["Si", 0.8333, 0.3333, 0.4832], ["Si", 0.0, 0.6667, 0.4832], ["Si", 0.0, 0.1667, 0.4832], ["C", 0.1667, 0.6667, 0.4695], ["C", 0.3333, 0.0, 0.4695], ["C", 0.1667, 0.1667, 0.4695], ["C", 0.3333, 0.5, 0.4695], ["C", 0.5, 0.8333, 0.4695], ["C", 0.5, 0.3333, 0.4695], ["C", 0.6667, 0.6667, 0.4695], ["C", 0.8333, 0.0, 0.4695], ["C", 0.6667, 0.1667, 0.4695], ["C", 0.8333, 0.5, 0.4695], ["C", 0.0, 0.8333, 0.4695], ["C", 0.0, 0.3333, 0.4695], ["Si", 0.1667, 0.6667, 0.4288], ["Si", 0.3333, 0.0, 0.4288], ["Si", 0.1667, 0.1667, 0.4288], ["Si", 0.3333, 0.5, 0.4288], ["Si", 0.5, 0.8333, 0.4288], ["Si", 0.5, 0.3333, 0.4288], ["Si", 0.6667, 0.6667, 0.4288], ["Si", 0.8333, 0.0, 0.4288], ["Si", 0.6667, 0.1667, 0.4288], ["Si", 0.8333, 0.5, 0.4288], ["Si", 0.0, 0.8333, 0.4288], ["Si", 0.0, 0.3333, 0.4288], ["C", 1.0, 0.5, 0.4153], ["C", 0.1667, 0.8333, 0.4153], ["C", 0.0, 0.0, 0.4153], ["C", 0.1667, 0.3333, 0.4153], ["C", 0.3333, 0.6667, 0.4153], ["C", 0.3333, 0.1667, 0.4153], ["C", 0.5, 0.5, 0.4153], ["C", 0.6667, 0.8333, 0.4153], ["C", 0.5, 1.0, 0.4153], ["C", 0.6667, 0.3333, 0.4153], ["C", 0.8333, 0.6667, 0.4153], ["C", 0.8333, 0.1667, 0.4153], ["Si", 1.0, 0.5, 0.3744], ["Si", 0.1667, 0.8333, 0.3744], ["Si", 0.0, 0.0, 0.3744], ["Si", 0.1667, 0.3333, 0.3744], ["Si", 0.3333, 0.6667, 0.3744], ["Si", 0.3333, 0.1667, 0.3744], ["Si", 0.5, 0.5, 0.3744], ["Si", 0.6667, 0.8333, 0.3744], ["Si", 0.5, 1.0, 0.3744], ["Si", 0.6667, 0.3333, 0.3744], ["Si", 0.8333, 0.6667, 0.3744], ["Si", 0.8333, 0.1667, 0.3744], ["C", 0.1667, 0.6667, 0.3608], ["C", 0.3333, 0.0, 0.3608], ["C", 0.1667, 0.1667, 0.3608], ["C", 0.3333, 0.5, 0.3608], ["C", 0.5, 0.8333, 0.3608], ["C", 0.5, 0.3333, 0.3608], ["C", 0.6667, 0.6667, 0.3608], ["C", 0.8333, 0.0, 0.3608], ["C", 0.6667, 0.1667, 0.3608], ["C", 0.8333, 0.5, 0.3608], ["C", 0.0, 0.8333, 0.3608], ["C", 0.0, 0.3333, 0.3608], ["H", 0.1667, 0.6667, 0.3377], ["H", 0.3333, 0.0, 0.3377], ["H", 0.1667, 0.1667, 0.3377], ["H", 0.3333, 0.5, 0.3377], ["H", 0.5, 0.8333, 0.3377], ["H", 0.5, 0.3333, 0.3377], ["H", 0.6667, 0.6667, 0.3377], ["H", 0.8333, 0.0, 0.3377], ["H", 0.6667, 0.1667, 0.3377], ["H", 0.8333, 0.5, 0.3377], ["H", 0.0, 0.8333, 0.3377], ["H", 0.0, 0.3333, 0.3377], ["Si", 0.0034, 0.5069, 0.0008], ["Si", 0.174, 0.8351, 0.0001], ["Si", 0.0012, 0.9998, 0.9985], ["Si", 0.1606, 0.3359, 0.9992], ["Si", 0.3325, 0.6649, 0.0059], ["Si", 0.3371, 0.1663, 0.9986], ["Si", 0.4949, 0.496, 0.001], ["Si", 0.6654, 0.8279, 0.9997], ["Si", 0.4995, 0.9967, 0.0006], ["Si", 0.6723, 0.339, 0.996], ["Si", 0.8375, 0.6691, 0.9994], ["Si", 0.8288, 0.1633, 0.9966], ["C", 0.1683, 0.6692, 0.0155], ["C", 0.3356, 0.0014, 0.014], ["C", 0.1679, 0.1691, 0.0117], ["C", 0.3292, 0.4958, 0.015], ["C", 0.5029, 0.8326, 0.0148], ["C", 0.5023, 0.3326, 0.0128], ["C", 0.6664, 0.6637, 0.0134], ["C", 0.8327, 0.998, 0.0121], ["C", 0.6664, 0.1676, 0.0121], ["C", 0.8349, 0.5025, 0.0133], ["C", 0.0045, 0.8355, 0.013], ["C", 0.995, 0.3328, 0.013], ["Si", 0.1666, 0.6671, 0.0555], ["Si", 0.3338, 0.0009, 0.0544], ["Si", 0.1669, 0.1671, 0.0535], ["Si", 0.3322, 0.4988, 0.0553], ["Si", 0.5008, 0.8334, 0.0552], ["Si", 0.5009, 0.3327, 0.0537], ["Si", 0.6671, 0.6662, 0.0542], ["Si", 0.8333, 0.9999, 0.0535], ["Si", 0.6671, 0.1677, 0.0533], ["Si", 0.8328, 0.4998, 0.0539], ["Si", 0.0008, 0.8339, 0.054], ["Si", 0.9983, 0.3325, 0.0538], ["C", 0.1667, 0.5, 0.0679], ["C", 0.3333, 0.8333, 0.0679], ["C", 0.1667, 1.0, 0.0679], ["C", 0.3333, 0.3333, 0.0679], ["C", 0.5, 0.6667, 0.0679], ["C", 0.5, 0.1667, 0.0679], ["C", 0.6667, 0.5, 0.0679], ["C", 0.8333, 0.8333, 0.0679], ["C", 0.6667, 1.0, 0.0679], ["C", 0.8333, 0.3333, 0.0679], ["C", 0.0, 0.6667, 0.0679], ["C", 0.0, 0.1667, 0.0679], ["Si", 0.1667, 0.5, 0.1088], ["Si", 0.3333, 0.8333, 0.1088], ["Si", 0.1667, 1.0, 0.1088], ["Si", 0.3333, 0.3333, 0.1088], ["Si", 0.5, 0.6667, 0.1088], ["Si", 0.5, 0.1667, 0.1088], ["Si", 0.6667, 0.5, 0.1088], ["Si", 0.8333, 0.8333, 0.1088], ["Si", 0.6667, 1.0, 0.1088], ["Si", 0.8333, 0.3333, 0.1088], ["Si", 0.0, 0.6667, 0.1088], ["Si", 0.0, 0.1667, 0.1088], ["C", 0.1667, 0.6667, 0.1224], ["C", 0.3333, 0.0, 0.1224], ["C", 0.1667, 0.1667, 0.1224], ["C", 0.3333, 0.5, 0.1224], ["C", 0.5, 0.8333, 0.1224], ["C", 0.5, 0.3333, 0.1224], ["C", 0.6667, 0.6667, 0.1224], ["C", 0.8333, 0.0, 0.1224], ["C", 0.6667, 0.1667, 0.1224], ["C", 0.8333, 0.5, 0.1224], ["C", 0.0, 0.8333, 0.1224], ["C", 0.0, 0.3333, 0.1224], ["Si", 0.1667, 0.6667, 0.1632], ["Si", 0.3333, 0.0, 0.1632], ["Si", 0.1667, 0.1667, 0.1632], ["Si", 0.3333, 0.5, 0.1632], ["Si", 0.5, 0.8333, 0.1632], ["Si", 0.5, 0.3333, 0.1632], ["Si", 0.6667, 0.6667, 0.1632], ["Si", 0.8333, 0.0, 0.1632], ["Si", 0.6667, 0.1667, 0.1632], ["Si", 0.8333, 0.5, 0.1632], ["Si", 0.0, 0.8333, 0.1632], ["Si", 0.0, 0.3333, 0.1632], ["C", 1.0, 0.5, 0.1766], ["C", 0.1667, 0.8333, 0.1766], ["C", 0.0, 0.0, 0.1766], ["C", 0.1667, 0.3333, 0.1766], ["C", 0.3333, 0.6667, 0.1766], ["C", 0.3333, 0.1667, 0.1766], ["C", 0.5, 0.5, 0.1766], ["C", 0.6667, 0.8333, 0.1766], ["C", 0.5, 1.0, 0.1766], ["C", 0.6667, 0.3333, 0.1766], ["C", 0.8333, 0.6667, 0.1766], ["C", 0.8333, 0.1667, 0.1766], ["Si", 1.0, 0.5, 0.2175], ["Si", 0.1667, 0.8333, 0.2175], ["Si", 0.0, 0.0, 0.2175], ["Si", 0.1667, 0.3333, 0.2175], ["Si", 0.3333, 0.6667, 0.2175], ["Si", 0.3333, 0.1667, 0.2175], ["Si", 0.5, 0.5, 0.2175], ["Si", 0.6667, 0.8333, 0.2175], ["Si", 0.5, 1.0, 0.2175], ["Si", 0.6667, 0.3333, 0.2175], ["Si", 0.8333, 0.6667, 0.2175], ["Si", 0.8333, 0.1667, 0.2175], ["C", 0.1667, 0.6667, 0.2312], ["C", 0.3333, 0.0, 0.2312], ["C", 0.1667, 0.1667, 0.2312], ["C", 0.3333, 0.5, 0.2312], ["C", 0.5, 0.8333, 0.2312], ["C", 0.5, 0.3333, 0.2312], ["C", 0.6667, 0.6667, 0.2312], ["C", 0.8333, 0.0, 0.2312], ["C", 0.6667, 0.1667, 0.2312], ["C", 0.8333, 0.5, 0.2312], ["C", 0.0, 0.8333, 0.2312], ["C", 0.0, 0.3333, 0.2312], ["H", 0.1667, 0.6667, 0.2543], ["H", 0.3333, 0.0, 0.2543], ["H", 0.1667, 0.1667, 0.2543], ["H", 0.3333, 0.5, 0.2543], ["H", 0.5, 0.8333, 0.2543], ["H", 0.5, 0.3333, 0.2543], ["H", 0.6667, 0.6667, 0.2543], ["H", 0.8333, 0.0, 0.2543], ["H", 0.6667, 0.1667, 0.2543], ["H", 0.8333, 0.5, 0.2543], ["H", 0.0, 0.8333, 0.2543], ["H", 0.0, 0.3333, 0.2543], ["La", 0.0357, 0.4199, 0.7324], ["O", 0.0145, 0.5041, 0.6292], ["N", 0.7838, 0.6211, 0.8047], ["O", 0.0089, 0.8647, 0.7383], ["O", 0.6643, 0.8325, 0.6288], ["La", 0.2046, 0.8203, 0.7347], ["La", 0.6264, 0.1585, 0.7226], ["O", 0.4781, 0.3159, 0.904], ["O", 0.7761, 0.8797, 0.7685], ["O", 0.1909, 0.832, 0.9653], ["La", 0.984, 0.8546, 0.7907], ["O", 0.8272, 0.1828, 0.7523], ["O", 0.4701, 0.4918, 0.9664], ["La", 0.3346, 0.5107, 0.87], ["La", 0.936, 0.0382, 0.7308], ["O", 0.834, 0.6718, 0.6278], ["O", 0.3818, 0.0066, 0.8471], ["La", 0.0309, 0.8525, 0.662], ["O", 0.9975, 0.0027, 0.6285], ["O", 0.6624, 0.1981, 0.885], ["O", 0.8284, 0.062, 0.8542], ["La", 0.4048, 0.233, 0.6528], ["O", 0.819, 0.4059, 0.7185], ["La", 0.4133, 0.7317, 0.9422], ["O", 0.1532, 0.3526, 0.9639], ["La", 0.2602, 0.273, 0.931], ["O", 0.5378, 0.2537, 0.7593], ["O", 0.0301, 0.0873, 0.8049], ["La", 0.4017, 0.3595, 0.7314], ["O", 0.451, 0.9328, 0.7484], ["La", 0.8092, 0.424, 0.7889], ["O", 0.1726, 0.31, 0.6256], ["La", 0.1942, 0.4472, 0.663], ["N", 0.6829, 0.3534, 0.9591], ["O", 0.0784, 0.3225, 0.8924], ["O", 0.0012, 0.9952, 0.9629], ["La", 0.4834, 0.7354, 0.7297], ["O", 0.5031, 0.0201, 0.6274], ["La", 0.1711, 0.7572, 0.841], ["O", 0.2575, 0.9513, 0.6875], ["O", 0.4894, 0.4807, 0.6279], ["La", 0.5641, 0.9381, 0.8631], ["O", 0.8152, 0.7581, 0.9068], ["La", 0.6423, 0.539, 0.9333], ["N", 0.999, 0.3702, 0.8112], ["La", 0.8078, 0.9712, 0.9292], ["O", 0.4093, 0.5482, 0.9151], ["O", 0.6461, 0.809, 0.964], ["O", 0.1134, 0.0506, 0.9057], ["O", 0.3195, 0.3391, 0.6837], ["La", 0.3782, 0.8508, 0.6621], ["La", 0.0652, 0.0946, 0.8589], ["La", 0.8069, 0.0442, 0.6593], ["O", 0.3325, 0.6577, 0.629], ["O", 0.8446, 0.681, 0.9642], ["O", 0.5663, 0.6426, 0.8496], ["O", 0.5875, 0.5949, 0.7112], ["La", 0.895, 0.3253, 0.8591], ["La", 0.8004, 0.667, 0.8587], ["O", 0.959, 0.2825, 0.6865], ["O", 0.3427, 0.1609, 0.9632], ["O", 0.8671, 0.9041, 0.6874], ["O", 0.5986, 0.9438, 0.692], ["La", 0.8103, 0.6157, 0.7289], ["O", 0.0269, 0.5372, 0.9662], ["La", 0.1972, 0.3379, 0.7955], ["La", 0.8219, 0.4026, 0.6631], ["N", 0.8246, 0.1563, 0.9595], ["La", 0.4975, 0.2473, 0.8574], ["N", 0.4045, 0.5333, 0.767], ["O", 0.4875, 0.9675, 0.9661], ["O", 0.1874, 0.8472, 0.6272], ["O", 0.1472, 0.2536, 0.7455], ["La", 0.4548, 0.0398, 0.7931], ["La", 0.6517, 0.6486, 0.6608], ["O", 0.0046, 0.6019, 0.7558], ["O", 0.6455, 0.335, 0.6271], ["La", 0.8109, 0.0878, 0.7996], ["La", 0.5454, 0.149, 0.9328], ["O", 0.569, 0.2742, 0.6856], ["N", 0.2546, 0.6431, 0.7061], ["O", 0.6676, 0.2385, 0.8217], ["O", 0.831, 0.2038, 0.6255], ["O", 0.5663, 0.9064, 0.8112], ["O", 0.2127, 0.8672, 0.7922], ["La", 0.5886, 0.6862, 0.7992], ["La", 0.9511, 0.3641, 0.9353], ["O", 0.5769, 0.9093, 0.9129], ["O", 0.2957, 0.294, 0.8421], ["O", 0.8533, 0.627, 0.6818], ["O", 0.3247, 0.7209, 0.8681], ["O", 0.9502, 0.5674, 0.8666], ["La", 0.0432, 0.8391, 0.9322], ["O", 0.0193, 0.861, 0.845]]}, "structure_after_r2scan": {"lattice_angstrom": [[9.228, 5.328, 0.0], [-9.228, 5.328, 0.0], [0.0, 0.0, 46.296]], "sites_fractional": [["Si", 0.0034, 0.5019, 0.5938], ["Si", 0.1691, 0.8333, 0.5919], ["Si", 0.9996, 0.9966, 0.5932], ["Si", 0.1628, 0.3293, 0.5913], ["Si", 0.3323, 0.6652, 0.5935], ["Si", 0.3305, 0.1651, 0.5817], ["Si", 0.4939, 0.4976, 0.5932], ["Si", 0.6649, 0.8342, 0.5938], ["Si", 0.5026, 0.0073, 0.5923], ["Si", 0.6663, 0.3348, 0.592], ["Si", 0.8334, 0.6671, 0.5925], ["Si", 0.8318, 0.1747, 0.5915], ["C", 0.168, 0.6671, 0.5788], ["C", 0.3337, 0.9997, 0.5772], ["C", 0.1628, 0.1631, 0.5773], ["C", 0.3309, 0.4987, 0.5787], ["C", 0.4991, 0.8355, 0.5799], ["C", 0.4986, 0.3343, 0.578], ["C", 0.6637, 0.6657, 0.5796], ["C", 0.8334, 0.0023, 0.5801], ["C", 0.6652, 0.1697, 0.5774], ["C", 0.8343, 0.5006, 0.5792], ["C", 0.0009, 0.8329, 0.5786], ["C", 0.0007, 0.3358, 0.578], ["Si", 0.1663, 0.6659, 0.5381], ["Si", 0.3334, 0.9989, 0.5363], ["Si", 0.1648, 0.1656, 0.5363], ["Si", 0.333, 0.5007, 0.538], ["Si", 0.5002, 0.8337, 0.5385], ["Si", 0.5007, 0.3344, 0.5366], ["Si", 0.6657, 0.6668, 0.5384], ["Si", 0.8329, 0.9998, 0.5385], ["Si", 0.6669, 0.1671, 0.5374], ["Si", 0.8343, 0.4999, 0.5383], ["Si", 0.9996, 0.8326, 0.538], ["Si", 0.0002, 0.3347, 0.5378], ["C", 0.1667, 0.5, 0.5241], ["C", 0.3333, 0.8333, 0.5241], ["C", 0.1667, 1.0, 0.5241], ["C", 0.3333, 0.3333, 0.5241], ["C", 0.5, 0.6667, 0.5241], ["C", 0.5, 0.1667, 0.5241], ["C", 0.6667, 0.5, 0.5241], ["C", 0.8333, 0.8333, 0.5241], ["C", 0.6667, 1.0, 0.5241], ["C", 0.8333, 0.3333, 0.5241], ["C", 0.0, 0.6667, 0.5241], ["C", 0.0, 0.1667, 0.5241], ["Si", 0.1667, 0.5, 0.4832], ["Si", 0.3333, 0.8333, 0.4832], ["Si", 0.1667, 1.0, 0.4832], ["Si", 0.3333, 0.3333, 0.4832], ["Si", 0.5, 0.6667, 0.4832], ["Si", 0.5, 0.1667, 0.4832], ["Si", 0.6667, 0.5, 0.4832], ["Si", 0.8333, 0.8333, 0.4832], ["Si", 0.6667, 1.0, 0.4832], ["Si", 0.8333, 0.3333, 0.4832], ["Si", 0.0, 0.6667, 0.4832], ["Si", 0.0, 0.1667, 0.4832], ["C", 0.1667, 0.6667, 0.4695], ["C", 0.3333, 0.0, 0.4695], ["C", 0.1667, 0.1667, 0.4695], ["C", 0.3333, 0.5, 0.4695], ["C", 0.5, 0.8333, 0.4695], ["C", 0.5, 0.3333, 0.4695], ["C", 0.6667, 0.6667, 0.4695], ["C", 0.8333, 0.0, 0.4695], ["C", 0.6667, 0.1667, 0.4695], ["C", 0.8333, 0.5, 0.4695], ["C", 0.0, 0.8333, 0.4695], ["C", 0.0, 0.3333, 0.4695], ["Si", 0.1667, 0.6667, 0.4288], ["Si", 0.3333, 0.0, 0.4288], ["Si", 0.1667, 0.1667, 0.4288], ["Si", 0.3333, 0.5, 0.4288], ["Si", 0.5, 0.8333, 0.4288], ["Si", 0.5, 0.3333, 0.4288], ["Si", 0.6667, 0.6667, 0.4288], ["Si", 0.8333, 0.0, 0.4288], ["Si", 0.6667, 0.1667, 0.4288], ["Si", 0.8333, 0.5, 0.4288], ["Si", 0.0, 0.8333, 0.4288], ["Si", 0.0, 0.3333, 0.4288], ["C", 1.0, 0.5, 0.4153], ["C", 0.1667, 0.8333, 0.4153], ["C", 0.0, 0.0, 0.4153], ["C", 0.1667, 0.3333, 0.4153], ["C", 0.3333, 0.6667, 0.4153], ["C", 0.3333, 0.1667, 0.4153], ["C", 0.5, 0.5, 0.4153], ["C", 0.6667, 0.8333, 0.4153], ["C", 0.5, 1.0, 0.4153], ["C", 0.6667, 0.3333, 0.4153], ["C", 0.8333, 0.6667, 0.4153], ["C", 0.8333, 0.1667, 0.4153], ["Si", 1.0, 0.5, 0.3744], ["Si", 0.1667, 0.8333, 0.3744], ["Si", 0.0, 0.0, 0.3744], ["Si", 0.1667, 0.3333, 0.3744], ["Si", 0.3333, 0.6667, 0.3744], ["Si", 0.3333, 0.1667, 0.3744], ["Si", 0.5, 0.5, 0.3744], ["Si", 0.6667, 0.8333, 0.3744], ["Si", 0.5, 1.0, 0.3744], ["Si", 0.6667, 0.3333, 0.3744], ["Si", 0.8333, 0.6667, 0.3744], ["Si", 0.8333, 0.1667, 0.3744], ["C", 0.1667, 0.6667, 0.3608], ["C", 0.3333, 0.0, 0.3608], ["C", 0.1667, 0.1667, 0.3608], ["C", 0.3333, 0.5, 0.3608], ["C", 0.5, 0.8333, 0.3608], ["C", 0.5, 0.3333, 0.3608], ["C", 0.6667, 0.6667, 0.3608], ["C", 0.8333, 0.0, 0.3608], ["C", 0.6667, 0.1667, 0.3608], ["C", 0.8333, 0.5, 0.3608], ["C", 0.0, 0.8333, 0.3608], ["C", 0.0, 0.3333, 0.3608], ["H", 0.1667, 0.6667, 0.3377], ["H", 0.3333, 0.0, 0.3377], ["H", 0.1667, 0.1667, 0.3377], ["H", 0.3333, 0.5, 0.3377], ["H", 0.5, 0.8333, 0.3377], ["H", 0.5, 0.3333, 0.3377], ["H", 0.6667, 0.6667, 0.3377], ["H", 0.8333, 0.0, 0.3377], ["H", 0.6667, 0.1667, 0.3377], ["H", 0.8333, 0.5, 0.3377], ["H", 0.0, 0.8333, 0.3377], ["H", 0.0, 0.3333, 0.3377], ["Si", 0.0028, 0.5039, 0.0003], ["Si", 0.1734, 0.8358, 0.0], ["Si", 0.0016, 0.9985, 0.9982], ["Si", 0.1606, 0.3335, 0.999], ["Si", 0.3317, 0.6642, 0.0111], ["Si", 0.3376, 0.1662, 0.9988], ["Si", 0.4986, 0.4985, 0.0014], ["Si", 0.6688, 0.8277, 0.0001], ["Si", 0.4975, 0.9951, 0.0005], ["Si", 0.6718, 0.3373, 0.9962], ["Si", 0.8367, 0.6668, 0.9997], ["Si", 0.8285, 0.1619, 0.9963], ["C", 0.1673, 0.6681, 0.0153], ["C", 0.3353, 0.0007, 0.0142], ["C", 0.168, 0.168, 0.0117], ["C", 0.3296, 0.4959, 0.0147], ["C", 0.5024, 0.8305, 0.0145], ["C", 0.5024, 0.3333, 0.0129], ["C", 0.668, 0.664, 0.014], ["C", 0.8337, 0.9982, 0.0122], ["C", 0.6655, 0.1653, 0.0119], ["C", 0.8355, 0.5007, 0.0132], ["C", 0.0037, 0.8342, 0.013], ["C", 0.9956, 0.3316, 0.0127], ["Si", 0.1654, 0.6669, 0.056], ["Si", 0.3337, 0.0012, 0.0543], ["Si", 0.1663, 0.1665, 0.0533], ["Si", 0.3321, 0.4979, 0.0558], ["Si", 0.5015, 0.8339, 0.0557], ["Si", 0.5014, 0.333, 0.0536], ["Si", 0.668, 0.6662, 0.0544], ["Si", 0.8339, 0.9999, 0.0534], ["Si", 0.6667, 0.1675, 0.0531], ["Si", 0.8327, 0.4991, 0.0538], ["Si", 0.0008, 0.834, 0.0538], ["Si", 0.9977, 0.3316, 0.0536], ["C", 0.1667, 0.5, 0.0679], ["C", 0.3333, 0.8333, 0.0679], ["C", 0.1667, 1.0, 0.0679], ["C", 0.3333, 0.3333, 0.0679], ["C", 0.5, 0.6667, 0.0679], ["C", 0.5, 0.1667, 0.0679], ["C", 0.6667, 0.5, 0.0679], ["C", 0.8333, 0.8333, 0.0679], ["C", 0.6667, 1.0, 0.0679], ["C", 0.8333, 0.3333, 0.0679], ["C", 0.0, 0.6667, 0.0679], ["C", 0.0, 0.1667, 0.0679], ["Si", 0.1667, 0.5, 0.1088], ["Si", 0.3333, 0.8333, 0.1088], ["Si", 0.1667, 1.0, 0.1088], ["Si", 0.3333, 0.3333, 0.1088], ["Si", 0.5, 0.6667, 0.1088], ["Si", 0.5, 0.1667, 0.1088], ["Si", 0.6667, 0.5, 0.1088], ["Si", 0.8333, 0.8333, 0.1088], ["Si", 0.6667, 1.0, 0.1088], ["Si", 0.8333, 0.3333, 0.1088], ["Si", 0.0, 0.6667, 0.1088], ["Si", 0.0, 0.1667, 0.1088], ["C", 0.1667, 0.6667, 0.1224], ["C", 0.3333, 0.0, 0.1224], ["C", 0.1667, 0.1667, 0.1224], ["C", 0.3333, 0.5, 0.1224], ["C", 0.5, 0.8333, 0.1224], ["C", 0.5, 0.3333, 0.1224], ["C", 0.6667, 0.6667, 0.1224], ["C", 0.8333, 0.0, 0.1224], ["C", 0.6667, 0.1667, 0.1224], ["C", 0.8333, 0.5, 0.1224], ["C", 0.0, 0.8333, 0.1224], ["C", 0.0, 0.3333, 0.1224], ["Si", 0.1667, 0.6667, 0.1632], ["Si", 0.3333, 0.0, 0.1632], ["Si", 0.1667, 0.1667, 0.1632], ["Si", 0.3333, 0.5, 0.1632], ["Si", 0.5, 0.8333, 0.1632], ["Si", 0.5, 0.3333, 0.1632], ["Si", 0.6667, 0.6667, 0.1632], ["Si", 0.8333, 0.0, 0.1632], ["Si", 0.6667, 0.1667, 0.1632], ["Si", 0.8333, 0.5, 0.1632], ["Si", 0.0, 0.8333, 0.1632], ["Si", 0.0, 0.3333, 0.1632], ["C", 1.0, 0.5, 0.1766], ["C", 0.1667, 0.8333, 0.1766], ["C", 0.0, 0.0, 0.1766], ["C", 0.1667, 0.3333, 0.1766], ["C", 0.3333, 0.6667, 0.1766], ["C", 0.3333, 0.1667, 0.1766], ["C", 0.5, 0.5, 0.1766], ["C", 0.6667, 0.8333, 0.1766], ["C", 0.5, 1.0, 0.1766], ["C", 0.6667, 0.3333, 0.1766], ["C", 0.8333, 0.6667, 0.1766], ["C", 0.8333, 0.1667, 0.1766], ["Si", 1.0, 0.5, 0.2175], ["Si", 0.1667, 0.8333, 0.2175], ["Si", 0.0, 0.0, 0.2175], ["Si", 0.1667, 0.3333, 0.2175], ["Si", 0.3333, 0.6667, 0.2175], ["Si", 0.3333, 0.1667, 0.2175], ["Si", 0.5, 0.5, 0.2175], ["Si", 0.6667, 0.8333, 0.2175], ["Si", 0.5, 1.0, 0.2175], ["Si", 0.6667, 0.3333, 0.2175], ["Si", 0.8333, 0.6667, 0.2175], ["Si", 0.8333, 0.1667, 0.2175], ["C", 0.1667, 0.6667, 0.2312], ["C", 0.3333, 0.0, 0.2312], ["C", 0.1667, 0.1667, 0.2312], ["C", 0.3333, 0.5, 0.2312], ["C", 0.5, 0.8333, 0.2312], ["C", 0.5, 0.3333, 0.2312], ["C", 0.6667, 0.6667, 0.2312], ["C", 0.8333, 0.0, 0.2312], ["C", 0.6667, 0.1667, 0.2312], ["C", 0.8333, 0.5, 0.2312], ["C", 0.0, 0.8333, 0.2312], ["C", 0.0, 0.3333, 0.2312], ["H", 0.1667, 0.6667, 0.2543], ["H", 0.3333, 0.0, 0.2543], ["H", 0.1667, 0.1667, 0.2543], ["H", 0.3333, 0.5, 0.2543], ["H", 0.5, 0.8333, 0.2543], ["H", 0.5, 0.3333, 0.2543], ["H", 0.6667, 0.6667, 0.2543], ["H", 0.8333, 0.0, 0.2543], ["H", 0.6667, 0.1667, 0.2543], ["H", 0.8333, 0.5, 0.2543], ["H", 0.0, 0.8333, 0.2543], ["H", 0.0, 0.3333, 0.2543], ["La", 0.0344, 0.3931, 0.7319], ["O", 0.012, 0.5037, 0.629], ["N", 0.7808, 0.595, 0.8066], ["O", 0.0076, 0.8379, 0.7378], ["O", 0.6643, 0.8346, 0.6294], ["La", 0.2049, 0.793, 0.7345], ["La", 0.6255, 0.1339, 0.7221], ["O", 0.4752, 0.3016, 0.9041], ["O", 0.7724, 0.8508, 0.7686], ["O", 0.1885, 0.8287, 0.9655], ["La", 0.9794, 0.8271, 0.7904], ["O", 0.8277, 0.1558, 0.751], ["O", 0.4759, 0.5044, 0.967], ["La", 0.331, 0.4914, 0.8696], ["La", 0.9326, 0.0081, 0.7308], ["O", 0.8371, 0.6737, 0.6275], ["O", 0.3771, 0.9857, 0.8471], ["La", 0.0376, 0.8307, 0.662], ["O", 0.008, 0.9952, 0.6284], ["O", 0.6573, 0.1769, 0.8856], ["O", 0.8234, 0.0404, 0.8546], ["La", 0.412, 0.2176, 0.6514], ["O", 0.8186, 0.381, 0.7171], ["La", 0.4184, 0.7154, 0.9439], ["O", 0.1579, 0.3513, 0.9639], ["La", 0.2498, 0.2542, 0.9304], ["O", 0.5479, 0.238, 0.7602], ["O", 0.0259, 0.0608, 0.8042], ["La", 0.401, 0.3377, 0.7301], ["O", 0.4518, 0.9133, 0.7484], ["La", 0.8005, 0.4, 0.7886], ["O", 0.1544, 0.299, 0.6253], ["La", 0.2141, 0.4465, 0.6628], ["N", 0.6808, 0.3497, 0.9592], ["O", 0.071, 0.2966, 0.8935], ["O", 0.0018, 0.993, 0.9626], ["La", 0.4896, 0.7165, 0.7307], ["O", 0.4964, 0.0282, 0.6269], ["La", 0.1654, 0.7367, 0.8408], ["O", 0.262, 0.9237, 0.6882], ["O", 0.4821, 0.4772, 0.6284], ["La", 0.5592, 0.9167, 0.8627], ["O", 0.8086, 0.7454, 0.9073], ["La", 0.6369, 0.5265, 0.9332], ["N", 0.9953, 0.3405, 0.8117], ["La", 0.8067, 0.967, 0.9287], ["O", 0.3987, 0.5307, 0.9153], ["O", 0.6523, 0.8111, 0.9647], ["O", 0.1136, 0.0334, 0.9053], ["O", 0.3194, 0.3157, 0.683], ["La", 0.4022, 0.8536, 0.6616], ["La", 0.0604, 0.0738, 0.8584], ["La", 0.8455, 0.048, 0.6573], ["O", 0.3338, 0.6568, 0.6289], ["O", 0.8387, 0.674, 0.9646], ["O", 0.5625, 0.623, 0.8503], ["O", 0.5881, 0.5758, 0.71], ["La", 0.888, 0.3028, 0.8589], ["La", 0.797, 0.6462, 0.8596], ["O", 0.9757, 0.2785, 0.6847], ["O", 0.3459, 0.161, 0.9636], ["O", 0.8724, 0.8856, 0.686], ["O", 0.6164, 0.9372, 0.6917], ["La", 0.8087, 0.5888, 0.7279], ["O", 0.0309, 0.5338, 0.9658], ["La", 0.1957, 0.3135, 0.7946], ["La", 0.8242, 0.3827, 0.6623], ["N", 0.8249, 0.155, 0.959], ["La", 0.4929, 0.2263, 0.8574], ["N", 0.4072, 0.5097, 0.767], ["O", 0.484, 0.9597, 0.9662], ["O", 0.1953, 0.8506, 0.6264], ["O", 0.1463, 0.2249, 0.745], ["La", 0.4527, 0.0178, 0.793], ["La", 0.6583, 0.6449, 0.6606], ["O", 0.0009, 0.5742, 0.7559], ["O", 0.6482, 0.3383, 0.6268], ["La", 0.8105, 0.067, 0.7993], ["La", 0.5465, 0.1425, 0.9334], ["O", 0.5605, 0.2484, 0.6854], ["N", 0.2661, 0.6238, 0.7066], ["O", 0.6659, 0.216, 0.8227], ["O", 0.8219, 0.1954, 0.6259], ["O", 0.5651, 0.8859, 0.811], ["O", 0.2108, 0.8467, 0.7917], ["La", 0.587, 0.6629, 0.7997], ["La", 0.9542, 0.3613, 0.9344], ["O", 0.5668, 0.8828, 0.9131], ["O", 0.2912, 0.2743, 0.8416], ["O", 0.8545, 0.6064, 0.6811], ["O", 0.3192, 0.6992, 0.8665], ["O", 0.9475, 0.5472, 0.8695], ["La", 0.0348, 0.8222, 0.9323], ["O", 0.0126, 0.8388, 0.8452]]}, "definitions": "The barrier for holes is the channel's valence edge less the insulator's, and that for electrons is the insulator's conduction edge less the channel's. By our own rule, the glass's valence edge passes over one filled level for every 20 anions, which in oxides usually puts it 0.2 to 0.7 eV under the highest, and with nitrogen can put it further. Its conduction edge passes over up to as many empty levels that are spread over fewer than ten atoms.", "run_times": ["r²SCAN and HSE06 on the channel's crystal (8 atoms): 8 s on 16 vCPUs (Intel Xeon).", "melt, quench and vibrations of the glass with PET-MAD, 6 runs (90 atoms): 1,530 to 3,086 s each on 4 vCPUs (AMD EPYC).", "r²SCAN relaxation of the glass in the DFT code, 6 runs (90 atoms): 169 to 448 s each on 16 vCPUs (AMD EPYC, Intel Xeon).", "levels of the glass in the DFT code, once with HSE06 and twice with dielectric-dependent PBE0, 6 runs (90 atoms): 265 to 980 s each on 16 vCPUs (AMD EPYC, Intel Xeon).", "melt and quench of the insulator on the channel with PET-MAD, 10 runs (262 atoms): 1,226 to 5,669 s each on 16 vCPUs (AMD EPYC, Intel Xeon).", "r²SCAN relaxation of the stack in the DFT code, 10 runs (358 atoms): 245 to 482 s each on 16 vCPUs (AMD EPYC, Intel Xeon)."]}